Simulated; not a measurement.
{"formula": "Th(CO3)2", "space_group": "C2/c", "property": "electric field gradients and quadrupole couplings", "method": {"name": "r²SCAN", "program": "dft", "known_error": "In our tests on 74 crystals, 83 quadrupole couplings of various elements lay typically 10% from the measured ones, and within 25% four times in five, though small ones can be far off."}, "notes": ["The gradients are for atoms at rest. Vzz is the tensor's principal value of largest size. A coupling is the size of eQVzz/h, for the isotope's tabulated quadrupole moment Q (Stone, IAEA, INDC(NDS)-0833, 2021). A site's number counts its element's sites in the structure's order.", "Spin–orbit coupling is left out, which can move the gradients at and beside Th. In our tests it moved some heavy elements' by next to nothing, and Bi's in Bi₂Se₃ by over half.", "We haven't compared a gradient at Th with measurement, so the known error doesn't cover it.", "The remaining notes are on the crystal's structure and ground state.", "The gap in r²SCAN is typically 20 to 30% too narrow, by our tests."], "caution": "Some of these results are doubtful; see the notes after them.", "structure": {"cell": {"a": 10.187, "b": 7.463, "c": 6.897, "beta": 125.74}, "sites": [["Th", "4e", 0, 0.1852, 0.25], ["C", "8f", 0.2239, 0.4444, 0.1364], ["O", "8f", 0.1144, 0.3324, 0.0738], ["O", "8f", 0.1279, 0.0742, 0.6778], ["O", "8f", 0.199, 0.4117, 0.5143]], "relaxed_in": "r²SCAN", "starting_structure": "a guess, made by putting other elements into another crystal's structure, and relaxing or resizing it with learned potentials"}, "values": {"sites": {"Th": {"Vzz_1e21_V_per_m2": -22.4, "asymmetry": 0.18, "isotope": "229Th", "quadrupole_coupling_size_MHz": 1683, "highest_NQR_line_MHz": 502}, "C": {"Vzz_1e21_V_per_m2": 2.82, "asymmetry": 0.25}, "O1": {"Vzz_1e21_V_per_m2": -12.3, "asymmetry": 0.91, "Vzz_axis": "at 87° to its shortest bond (to C)", "isotope": "17O", "quadrupole_coupling_size_MHz": 7.6, "highest_NQR_line_MHz": 2.04}, "O2": {"Vzz_1e21_V_per_m2": 11.6, "asymmetry": 0.63, "Vzz_axis": "towards a neighbouring C", "isotope": "17O", "quadrupole_coupling_size_MHz": 7.18, "highest_NQR_line_MHz": 2.02}, "O3": {"Vzz_1e21_V_per_m2": 12.0, "asymmetry": 0.49, "Vzz_axis": "towards a neighbouring C", "isotope": "17O", "quadrupole_coupling_size_MHz": 7.41, "highest_NQR_line_MHz": 2.13}}}, "ground_state": {"method": "r²SCAN", "program": "dft", "energy_above_hull_meV_per_atom": 0, "magnetic_order": "none"}, "notes_on_the_results": {"notes": ["By Löwdin's projections, O1's p orbital along the axis of Vzz holds 1.79 electrons, and the two across it 1.51 each on average; O2's p orbital along the axis of Vzz holds 1.42 electrons, and the two across it 1.70 each on average; O3's p orbital along the axis of Vzz holds 1.41 electrons, and the two across it 1.71 each on average. These counts move charge from anions to cations, so they compare only between sites with like neighbours, and to about 0.03 electron. In our tests such counts followed large changes of a gradient, but not always those of about 10%.", "Where the asymmetry is near 1, Vzz's sign and axis say little."]}, "run_times": {"this_property": ["r²SCAN single point with electric field gradients (18 atoms, 192 k-points): 5 s on 16 vCPUs (AMD EPYC).", "r²SCAN single point (18 atoms, 192 k-points): 5 s on 16 vCPUs (AMD EPYC).", "Together these used 2.7 vCPU-minutes."]}}